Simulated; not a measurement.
{"formula": "Ca2GeS4", "space_group": "Pnma", "property": "surface energy and band edges", "of": {"face": "(0 1 0)", "terminations": ["half a plane of Ca, with S at 0.30 Å beneath it as cut", "half a plane of Ca, with S at 0.30 Å beneath it as cut"]}, "method": {"name": "r²SCAN+rVV10 on a slab, with HSE06 for the band edges that are marked so", "program": "dft", "known_error": "In our tests on ten faces, ionisation energies were on average 0.4 eV off in HSE06 and 0.8 in r²SCAN, and up to 1.1 and 1.7 too low (MgO), and seven faces' affinities 0.3 and 0.4 eV off on average, and up to 0.9 and 1.2; the surface energy is untested."}, "notes": ["The band edges are the crystal's own, and leave out the face's states in the gap, which either side may hold.", "The cut leaves half of one plane on each side, and a face that ends in a whole plane can have very different values.", "The cut breaks 11.7 Ca–S (2.78 to 2.85 Å) bonds per nm², for the two new faces together.", "The slab's two sides end in the same planes, but their atoms may lie differently, so its energy and stress are their means, and any pair of numbers has one for each.", "The slab is bare and stoichiometric. A learned potential (PET-OMat) chose its cut and starting positions, from which r²SCAN+rVV10 relaxed it, with its middle held. A reconstruction may have been missed.", "The remaining notes are on the crystal's structure and ground state.", "The gap in r²SCAN+rVV10 is typically 20 to 30% too narrow, by our tests."], "caution": "The crystal's structure or ground state is in some doubt; see the notes after the results.", "structure": {"cell": {"a": 13.603, "b": 8.171, "c": 6.305}, "sites": [["Ca", "4a", 0, 0, 0], ["Ca", "4c", 0.2268, 0.25, 0.4825], ["Ge", "4c", 0.4069, 0.25, 0.9074], ["S", "4c", 0.0582, 0.25, 0.7296], ["S", "4c", 0.4076, 0.25, 0.2554], ["S", "8d", 0.169, 0.5368, 0.2601]], "relaxed_in": "r²SCAN+rVV10", "starting_structure": "a calculated one from the Materials Project", "slab": {"atoms": 168, "thickness_A": 24.5, "surface_cell": {"a": 12.61, "b": 13.6, "gamma": 90.0}}}, "values": {"mean_surface_energy_J_per_m2": 0.75, "ionisation_energy_eV": [5.49, 5.6], "electron_affinity_eV": [2.54, 2.64], "ionisation_energy_hse06_eV": [5.9, 6.0], "electron_affinity_hse06_eV": [2.18, 2.29], "filled_surface_states_above_valence_top_eV": 0.8, "mean_tensile_surface_stress_averaged_over_directions_N_per_m": 0.2, "outer_atoms_move_out_from_slab_middle_A": [{"Ca": -0.17}, {"Ca": -0.24}]}, "ground_state": {"method": "r²SCAN+rVV10", "program": "dft", "energy_above_hull_meV_per_atom": 0, "magnetic_order": "none"}, "notes_on_the_results": {"notes": ["Another cut of this face gives 0.78 J/m².", "The remaining notes are on the crystal's structure and ground state.", "Learned potentials relaxed some other structures of this formula and put them higher, and DFT didn't calculate them, so one may still be lower."]}, "run_times": {"this_property": ["The learned potential PET-OMat, first guess at the structure, which DFT may not use (28 atoms): 7 s on 4 vCPUs (Intel Xeon).", "The learned potential PET-OMat, screening and relaxations of candidate slabs, 4 runs (at most 128 atoms): from 80 s (1 face) to 11 min (13 faces) on 16 vCPUs (AMD EPYC), summing to 20 min.", "r²SCAN+rVV10 relaxation in a fixed cell, 10 runs (cell with vacuum): from 38 s (56 atoms, 6 k-points, 9 steps) to 7.0 min (168 atoms, 4 k-points, 6 steps) on 16 vCPUs, summing to 22 min.", "r²SCAN+rVV10 single point, 17 runs: from 8 s (56 atoms, 2 k-points, cell with vacuum) to 4.3 min (168 atoms, 4 k-points, cell with vacuum) on 16 vCPUs, summing to 21 min.", "r²SCAN+rVV10 single point, 3 runs (28 atoms): from 35 s (4 k-points, cell with vacuum) to 45 s (24 k-points) on 4 vCPUs (Intel Xeon), summing to 2.0 min.", "r²SCAN+rVV10 single point with band energies, 5 runs (cell with vacuum): from 86 s (84 atoms, 8 k-points, bands at 14 k-points) to 5.2 min (168 atoms, 4 k-points, bands at 12 k-points) on 16 vCPUs, summing to 16 min.", "r²SCAN+rVV10 single point with band energies (28 atoms, 18 k-points, bands at 1 k-point): 51 s on 4 vCPUs (Intel Xeon).", "HSE06 single point with band energies (28 atoms, 18 k-points, bands at 2 k-points): 36 s on 32 vCPUs (AMD EPYC).", "HSE06 single point, 4 runs (cell with vacuum): from 16 s (28 atoms, 4 k-points) to 3.6 min (112 atoms, 1 k-point) on 16 vCPUs, summing to 7.2 min.", "Together these used 23 vCPU-hours.", "These runs were for 5 cuts of its faces together."]}}